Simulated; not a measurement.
{"formula": "Cs2BaCdBi2", "space_group": "Pmc2_1", "property": "relaxed structure and formation energy", "method": {"name": "r²SCAN+rVV10", "program": "dft"}, "notes": ["The hull is built from a list of measured and predicted phases of these elements, in the same method. Most of those were relaxed by a learned potential and then loosely by DFT, which in a few left the potential's cell as it was.", "Without spin–orbit coupling, which lowers free atoms of Tl, Pb, Bi and Po, the cohesive energy is too high.", "A label such as Cs1 counts that element's sites, in the structure's order.", "The formation energy is relative to bcc Cs, bcc Ba, hcp Cd and rhombohedral Bi.", "Our list of phases has no other structure of this formula, so none was compared.", "Without spin–orbit coupling, the gap in r²SCAN+rVV10 of a compound of Pb, Bi or Po can be far wider than the real one, as it is in PbTe and Bi₂Te₃.", "With spin–orbit coupling a gap in r²SCAN+rVV10 is usually too narrow, so it needn't be nearer the real one than the gap without."], "caution": "Some of these results are doubtful; see the notes after them.", "values": {"formation_energy_eV_per_atom": -0.712, "energy_above_hull_meV_per_atom": 0, "cohesive_energy_eV_per_atom": 2.41, "band_gap_eV": 0.31, "gap_is_direct": true, "least_direct_gap_eV": 0.31, "density_g_per_cm3": 6.33, "volume_Å3_per_atom": 40.8, "magnetic_order": "none", "formation_energy_with_spin_orbit_eV_per_atom": -0.705, "band_gap_with_spin_orbit_eV": 0.0, "states_at_fermi_level_with_spin_orbit_per_eV_per_atom": null, "dimensions_of_bonding": 3, "is_polar": true, "nearest_neighbours_Å": {"Cd–Bi": 3.09, "Ba–Bi": 3.55, "Cs–Bi": 3.65}, "neighbours": {"Cs1": "4 Bi (1 at 3.65, 2 at 3.68 and 1 at 3.94 Å), 4 Cs (2 at 3.89 and 2 at 3.98 Å), 2 Ba at 4.28 and 4.34 Å and 2 Cd at 4.30 Å", "Cs2": "5 Bi (2 at 3.78, 1 at 4.19 and 2 at 4.45 Å), 6 Cs (2 at 3.89, 2 at 3.98 and 2 at 4.61 Å) and 2 Cd at 4.17 and 4.53 Å", "Ba": "6 Bi (5 at 3.55 to 3.68 and 1 at 4.16 Å), 2 Cd at 3.68 Å and 2 Cs at 4.28 and 4.34 Å [2 more Cd at 4.24 Å]", "Cd": "4 Bi (2 at 3.09, 1 at 3.12 and 1 at 3.24 Å), 2 Ba at 3.68 Å and 4 Cs (1 at 4.17, 2 at 4.30 and 1 at 4.53 Å) [2 more Ba at 4.24 Å]", "Bi1": "2 Cd at 3.09 Å (118° apart), 2 Ba at 3.55 and 4.16 Å and 6 Cs (4 at 3.65 to 3.94 and 2 at 4.45 Å) [1 more Cs at 5.05 Å]", "Bi2": "2 Cd at 3.12 and 3.24 Å (124° apart), 4 Ba (2 at 3.57 and 2 at 3.68 Å) and 3 Cs (2 at 3.68 and 1 at 4.19 Å)"}, "lowest_mixture_of_other_formulas": [{"formula": "Cs4CdBi2", "space_group": "R-3m", "share_of_atoms": 0.583, "formation_energy_eV_per_atom": -0.51, "structure_is_from": "OQMD"}, {"formula": "Ba2CdBi2", "space_group": "Cmc2_1", "share_of_atoms": 0.417, "formation_energy_eV_per_atom": -0.953, "structure_is_by_analogy": true}], "energy_above_that_mixture_meV_per_atom": -17}, "structure": {"cell": {"a": 5.285, "b": 10.712, "c": 8.649}, "sites": [["Cs", "2a", 0, 0.159, 0], ["Cs", "2b", 0.5, 0.0743, 0.3127], ["Ba", "2a", 0, 0.4612, 0.3237], ["Cd", "2b", 0.5, 0.3332, 0.6729], ["Bi", "2a", 0, 0.2033, 0.5813], ["Bi", "2b", 0.5, 0.3965, 0.0387]], "relaxed_in": "r²SCAN+rVV10", "before_relaxation": {"source": "a calculated one from the Open Quantum Materials Database", "space_group": "Pmc2_1", "cell": {"a": 5.323, "b": 10.954, "c": 8.871}, "sites": [["Cs", "2a", 0, 0.1615, 0], ["Cs", "2b", 0.5, 0.0916, 0.3286], ["Ba", "2a", 0, 0.4624, 0.3376], ["Cd", "2b", 0.5, 0.3361, 0.6835], ["Bi", "2a", 0, 0.207, 0.5927], ["Bi", "2b", 0.5, 0.3975, 0.051]]}}, "notes_on_the_results": {"notes": ["DFT reaches this structure both by itself and after a learned potential has taken the relaxation's first steps. No distortion of lower symmetry was looked for, except any that an order of spins or orbitals brings, so the crystal may be unstable against one.", "The values with spin–orbit coupling rest on a further run, with no atom moved. All the others leave it out. Its states at the Fermi level have no value with spin–orbit coupling, since the mesh of k-points doesn't resolve so few.", "With a gap as narrow as this crystal's, r²SCAN+rVV10 can put the wrong valley lowest, as it does in Ge.", "No moments survive from a start with parallel spins.", "The band gap is direct, at Γ.", "With spin–orbit coupling it has no gap, as the valence and conduction bands touch."], "on_the_method": {"known_error": "On compounds with a large volume per atom in our tests, it missed measured formation enthalpies by 0.06 eV per atom and volumes by 1.7% on average. Its competing phases and elements may have used any of our builds. Put on one zero, their energies agreed within 0.13 meV per atom in nine of ten, but about one magnetic run in fifty ended in another state."}}, "run_times": {"relaxation_and_ground_state": ["The learned potential PET-MAD, first guess at the structure, which DFT may not use (12 atoms): 16 s on 4 vCPUs (AMD EPYC).", "r²SCAN+rVV10 single point, 7 runs (12 atoms): from 12 s (45 k-points, light settings) to 27 s (24 k-points, spin-polarised) on 4 vCPUs (Intel Xeon), summing to 2.5 min.", "r²SCAN+rVV10 relaxation, 3 runs (12 atoms): from 13 s (24 k-points, 5 steps) to 20 s (54 k-points, 8 steps) on 16 vCPUs (Intel Xeon), summing to 47 s.", "r²SCAN+rVV10 single point with band energies (12 atoms, 54 k-points, bands at 84 k-points): 21 s on 16 vCPUs (Intel Xeon).", "r²SCAN+rVV10 single point with band energies (12 atoms, 54 k-points, bands at 8 k-points): 23 s on 4 vCPUs (Intel Xeon).", "r²SCAN+rVV10+SOC single point with band energies, 2 runs (12 atoms, 45 k-points): 27 s (bands at 12 k-points) and 3.3 min (with a search for the band edges over many further k-points) on 16 vCPUs (Intel Xeon).", "r²SCAN+rVV10+SOC single point with density of states (12 atoms, 54 k-points, 432-point k-mesh for the density of states): 5.1 min on 16 vCPUs (Intel Xeon).", "Together these used 2.9 vCPU-hours."]}}